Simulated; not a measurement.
{"series": "A free film of Hf0.5Zr0.5O2 with faces that come from the fluorite cube's {111}, 5 layers of cations thick, at its crystal's own lattice, with 1 × (HF taken up) on each face of the cell", "what_changes": "the phase and its face", "about": "These values are gathered from the members' own records, and the series may have further members that aren't given here. A pair of members is compared in the methods that have both. The methods disagree on it if two put it in opposite orders, each by more than any stated margin, and it's otherwise too close to tell if one is within that margin. Signs are counted likewise. A percentage is null where the mean size is within the margin. Agreement between methods doesn't show that they're right.", "quantities": [{"quantity": "the mean surface energy of its two faces, against free HF at 0 K, in J/m²", "methods_and_checks": ["Single points, in VASP unless another code is named, on r²SCAN+rVV10 structures that the learned potential PET-MAD searched, at 0 K with static nuclei. One-shot HSE06 is HSE06's energy and levels on r²SCAN+rVV10's orbitals, without self-consistency. It hasn't been checked against measurements. A search with twice the effort, from another seed, found a lower form, by over 0.02 J/m², in 3 of 34 films with an ending or moved ions that keep their phase. The largest gain was 0.09 J/m², or 8% of their mean surface energy. The records give the forms so found, but a film with no such start may have missed as much."], "members": [{"member": "monoclinic (P2₁/c), (-111)", "r²SCAN+rVV10": 0.637, "r²SCAN": 0.461, "PBEsol": 0.454, "LDA": 0.542, "one-shot HSE06": 0.437}, {"member": "monoclinic (P2₁/c), (111)", "r²SCAN+rVV10": 0.878, "r²SCAN": 0.679, "PBEsol": 0.649, "LDA": 0.772, "one-shot HSE06": 0.618}, {"member": "non-polar orthorhombic (Pbcn), (111)", "note": "A film that we count as having left this phase is 0.22 J/m² lower in r²SCAN+rVV10. Any faces with which it leaves its phase are passed over, so its faces needn't be those that it has at other thicknesses. The bare film that its change counts from is only metastable, 0.29 J/m² over one that has left the phase, in r²SCAN+rVV10.", "r²SCAN+rVV10": 0.746, "r²SCAN": 0.569, "PBEsol": 0.524, "LDA": 0.621, "one-shot HSE06": 0.511}, {"member": "polar orthorhombic (Pca2₁), (111)", "note": "Its faces have over 11 μC/cm² of uncancelled charge."}, {"member": "tetragonal (P4₂/nmc), (101)", "note": "The bare film that its change counts from is only metastable, 0.03 J/m² over one that has left the phase, in r²SCAN+rVV10.", "r²SCAN+rVV10": 0.648, "r²SCAN": 0.443, "PBEsol": 0.428, "LDA": 0.542, "one-shot HSE06": 0.384}], "agreement": {"margin": 0.02, "all methods": {"on_each_member's_sign": {"agree": 4, "disagree": 0}, "on_each_pair's_order": {"agree": 5, "disagree": 0, "too_close_to_tell": 1}}, "r²SCAN against r²SCAN+rVV10": {"on_each_member's_sign": {"agree": 4, "disagree": 0}, "on_each_pair's_order": {"agree": 5, "disagree": 0, "too_close_to_tell": 1}, "mean_difference": -0.189, "mean_absolute_difference_as_percent_of_the_mean_size": 26.0, "mean_absolute_difference_in_changes_between_members_as_percent_of_their_mean_size": 13.3}, "PBEsol against r²SCAN+rVV10": {"on_each_member's_sign": {"agree": 4, "disagree": 0}, "on_each_pair's_order": {"agree": 5, "disagree": 0, "too_close_to_tell": 1}, "mean_difference": -0.213, "mean_absolute_difference_as_percent_of_the_mean_size": 29.4, "mean_absolute_difference_in_changes_between_members_as_percent_of_their_mean_size": 17.1}, "LDA against r²SCAN+rVV10": {"on_each_member's_sign": {"agree": 4, "disagree": 0}, "on_each_pair's_order": {"agree": 5, "disagree": 0, "too_close_to_tell": 1}, "mean_difference": -0.108, "mean_absolute_difference_as_percent_of_the_mean_size": 14.9, "mean_absolute_difference_in_changes_between_members_as_percent_of_their_mean_size": 11.0}, "one-shot HSE06 against r²SCAN+rVV10": {"on_each_member's_sign": {"agree": 4, "disagree": 0}, "on_each_pair's_order": {"agree": 5, "disagree": 0, "too_close_to_tell": 1}, "mean_difference": -0.24, "mean_absolute_difference_as_percent_of_the_mean_size": 33.0, "mean_absolute_difference_in_changes_between_members_as_percent_of_their_mean_size": 26.4}}}, {"quantity": "the film's energy over the compound's usual crystal, against free HF at 0 K, in meV per cation", "methods_and_checks": ["Single points, in VASP unless another code is named, on r²SCAN+rVV10 structures that the learned potential PET-MAD searched, at 0 K with static nuclei. One-shot HSE06 is HSE06's energy and levels on r²SCAN+rVV10's orbitals, without self-consistency. It hasn't been checked against measurements. A search with twice the effort, from another seed, found a lower form, by over 0.02 J/m², in 3 of 34 films with an ending or moved ions that keep their phase. The largest gain was 0.09 J/m², or 8% of their mean surface energy. The records give the forms so found, but a film with no such start may have missed as much."], "members": [{"member": "monoclinic (P2₁/c), (-111)", "r²SCAN+rVV10": 174.8, "r²SCAN": 126.6, "PBEsol": 124.7, "LDA": 148.9, "one-shot HSE06": 119.8}, {"member": "monoclinic (P2₁/c), (111)", "r²SCAN+rVV10": 268.4, "r²SCAN": 207.5, "PBEsol": 198.5, "LDA": 235.9, "one-shot HSE06": 188.9}, {"member": "non-polar orthorhombic (Pbcn), (111)", "note": "A film that we count as having left this phase is 0.22 J/m² lower in r²SCAN+rVV10. Any faces with which it leaves its phase are passed over, so its faces needn't be those that it has at other thicknesses. The bare film that its change counts from is only metastable, 0.29 J/m² over one that has left the phase, in r²SCAN+rVV10.", "r²SCAN+rVV10": 357.1, "r²SCAN": 279.3, "PBEsol": 304.4, "LDA": 381.8, "one-shot HSE06": 236.3}, {"member": "polar orthorhombic (Pca2₁), (111)", "note": "Its faces have over 11 μC/cm² of uncancelled charge.", "r²SCAN+rVV10": 282.9, "r²SCAN": 238.9, "PBEsol": 230.5, "LDA": 248.4, "one-shot HSE06": 230.7}, {"member": "tetragonal (P4₂/nmc), (101)", "note": "The bare film that its change counts from is only metastable, 0.03 J/m² over one that has left the phase, in r²SCAN+rVV10.", "r²SCAN+rVV10": 277.1, "r²SCAN": 238.8, "PBEsol": 227.1, "LDA": 237.1, "one-shot HSE06": 234.0}], "agreement": {"margin": 3.0, "all methods": {"on_each_member's_sign": {"agree": 5, "disagree": 0}, "on_each_pair's_order": {"agree": 7, "disagree": 1, "too_close_to_tell": 2}}, "r²SCAN against r²SCAN+rVV10": {"on_each_member's_sign": {"agree": 5, "disagree": 0}, "on_each_pair's_order": {"agree": 9, "disagree": 0, "too_close_to_tell": 1}, "mean_difference": -53.8, "mean_absolute_difference_as_percent_of_the_mean_size": 19.8, "mean_absolute_difference_in_changes_between_members_as_percent_of_their_mean_size": 25.3}, "PBEsol against r²SCAN+rVV10": {"on_each_member's_sign": {"agree": 5, "disagree": 0}, "on_each_pair's_order": {"agree": 10, "disagree": 0}, "mean_difference": -55.0, "mean_absolute_difference_as_percent_of_the_mean_size": 20.2, "mean_absolute_difference_in_changes_between_members_as_percent_of_their_mean_size": 11.2}, "LDA against r²SCAN+rVV10": {"on_each_member's_sign": {"agree": 5, "disagree": 0}, "on_each_pair's_order": {"agree": 9, "disagree": 0, "too_close_to_tell": 1}, "mean_difference": -21.6, "mean_absolute_difference_as_percent_of_the_mean_size": 11.6, "mean_absolute_difference_in_changes_between_members_as_percent_of_their_mean_size": 36.4}, "one-shot HSE06 against r²SCAN+rVV10": {"on_each_member's_sign": {"agree": 5, "disagree": 0}, "on_each_pair's_order": {"agree": 8, "disagree": 1, "too_close_to_tell": 1}, "mean_difference": -70.1, "mean_absolute_difference_as_percent_of_the_mean_size": 25.8, "mean_absolute_difference_in_changes_between_members_as_percent_of_their_mean_size": 48.2}}}, {"quantity": "the film's gap, in eV", "methods_and_checks": ["Single points, in VASP unless another code is named, on r²SCAN+rVV10 structures that the learned potential PET-MAD searched, at 0 K with static nuclei. One-shot HSE06 is HSE06's energy and levels on r²SCAN+rVV10's orbitals, without self-consistency. The crystals' ionisation energies in HSE06, one-shot or self-consistent, against 9 from photoemission on oxides and GaN: 7% off on average (our mark is 10%), and 3 are too large in size; the changes between them are 71% off (mark 50%), and 24 of 27 go the right way. This missed our marks. A search with twice the effort, from another seed, found a lower form, by over 0.02 J/m², in 3 of 34 films with an ending or moved ions that keep their phase. The largest gain was 0.09 J/m², or 8% of their mean surface energy. The records give the forms so found, but a film with no such start may have missed as much. With hydrogen on the faces, the levels depend on which of several nearly tied arrangements is lowest. In 33 of our first 94 watered films with several forms, those within 0.1 eV of each other differed by over 0.5 eV in the vacuum's step, and by up to 1.9 eV, or 30% of an ionisation energy. One-shot gaps are wider than self-consistent ones by 10% in TiO2, 32% in CeO2, and within 5% of them in our other compounds that had both."], "members": [{"member": "monoclinic (P2₁/c), (-111)", "r²SCAN+rVV10": 4.42, "one-shot HSE06": 5.61}, {"member": "monoclinic (P2₁/c), (111)", "r²SCAN+rVV10": 4.37, "one-shot HSE06": 5.56}, {"member": "non-polar orthorhombic (Pbcn), (111)", "note": "A film that we count as having left this phase is 0.22 J/m² lower in r²SCAN+rVV10. Any faces with which it leaves its phase are passed over, so its faces needn't be those that it has at other thicknesses. The bare film that its change counts from is only metastable, 0.29 J/m² over one that has left the phase, in r²SCAN+rVV10.", "r²SCAN+rVV10": 4.81, "one-shot HSE06": 6.03}, {"member": "polar orthorhombic (Pca2₁), (111)", "note": "Its faces have over 11 μC/cm² of uncancelled charge.", "r²SCAN+rVV10": 3.25, "one-shot HSE06": 4.48}, {"member": "tetragonal (P4₂/nmc), (101)", "note": "The bare film that its change counts from is only metastable, 0.03 J/m² over one that has left the phase, in r²SCAN+rVV10.", "r²SCAN+rVV10": 4.71, "one-shot HSE06": 5.97}], "agreement": {"margin": 0.05, "one-shot HSE06 against r²SCAN+rVV10": {"on_each_member's_sign": {"agree": 5, "disagree": 0}, "on_each_pair's_order": {"agree": 9, "disagree": 0, "too_close_to_tell": 1}, "mean_difference": 1.22, "mean_absolute_difference_as_percent_of_the_mean_size": 28.2, "mean_absolute_difference_in_changes_between_members_as_percent_of_their_mean_size": 5.2}}}, {"quantity": "the crystal's ionisation energy through the film's faces, as their mean, in eV", "methods_and_checks": ["Single points, in VASP unless another code is named, on r²SCAN+rVV10 structures that the learned potential PET-MAD searched, at 0 K with static nuclei. One-shot HSE06 is HSE06's energy and levels on r²SCAN+rVV10's orbitals, without self-consistency. The crystals' ionisation energies in HSE06, one-shot or self-consistent, against 9 from photoemission on oxides and GaN: 7% off on average (our mark is 10%), and 3 are too large in size; the changes between them are 71% off (mark 50%), and 24 of 27 go the right way. This missed our marks. A search with twice the effort, from another seed, found a lower form, by over 0.02 J/m², in 3 of 34 films with an ending or moved ions that keep their phase. The largest gain was 0.09 J/m², or 8% of their mean surface energy. The records give the forms so found, but a film with no such start may have missed as much. With hydrogen on the faces, the levels depend on which of several nearly tied arrangements is lowest. In 33 of our first 94 watered films with several forms, those within 0.1 eV of each other differed by over 0.5 eV in the vacuum's step, and by up to 1.9 eV, or 30% of an ionisation energy. One-shot gaps are wider than self-consistent ones by 10% in TiO2, 32% in CeO2, and within 5% of them in our other compounds that had both."], "members": [{"member": "monoclinic (P2₁/c), (-111)", "r²SCAN+rVV10": 6.79, "one-shot HSE06": 7.52}, {"member": "monoclinic (P2₁/c), (111)", "r²SCAN+rVV10": 7.69, "one-shot HSE06": 8.42}, {"member": "non-polar orthorhombic (Pbcn), (111)", "note": "A film that we count as having left this phase is 0.22 J/m² lower in r²SCAN+rVV10. Any faces with which it leaves its phase are passed over, so its faces needn't be those that it has at other thicknesses. The bare film that its change counts from is only metastable, 0.29 J/m² over one that has left the phase, in r²SCAN+rVV10.", "r²SCAN+rVV10": 8.0, "one-shot HSE06": 8.75}, {"member": "polar orthorhombic (Pca2₁), (111)", "note": "Its faces have over 11 μC/cm² of uncancelled charge."}, {"member": "tetragonal (P4₂/nmc), (101)", "note": "The bare film that its change counts from is only metastable, 0.03 J/m² over one that has left the phase, in r²SCAN+rVV10.", "r²SCAN+rVV10": 7.85, "one-shot HSE06": 8.56}], "agreement": {"margin": 0.05, "one-shot HSE06 against r²SCAN+rVV10": {"on_each_member's_sign": {"agree": 4, "disagree": 0}, "on_each_pair's_order": {"agree": 6, "disagree": 0}, "mean_difference": 0.73, "mean_absolute_difference_as_percent_of_the_mean_size": 9.6, "mean_absolute_difference_in_changes_between_members_as_percent_of_their_mean_size": 3.2}}}, {"quantity": "the energy of the change from the bare film, against free HF at 0 K, in eV for each (HF taken up)", "methods_and_checks": ["Single points, in VASP unless another code is named, on r²SCAN+rVV10 structures that the learned potential PET-MAD searched, at 0 K with static nuclei. One-shot HSE06 is HSE06's energy and levels on r²SCAN+rVV10's orbitals, without self-consistency. It hasn't been checked against measurements. A search with twice the effort, from another seed, found a lower form, by over 0.02 J/m², in 3 of 34 films with an ending or moved ions that keep their phase. The largest gain was 0.09 J/m², or 8% of their mean surface energy. The records give the forms so found, but a film with no such start may have missed as much."], "members": [{"member": "monoclinic (P2₁/c), (-111)", "r²SCAN+rVV10": -2.173, "r²SCAN": -2.017, "PBEsol": -1.845, "LDA": -2.193, "one-shot HSE06": -1.772}, {"member": "monoclinic (P2₁/c), (111)", "r²SCAN+rVV10": -2.341, "r²SCAN": -2.237, "PBEsol": -2.111, "LDA": -2.468, "one-shot HSE06": -2.067}, {"member": "non-polar orthorhombic (Pbcn), (111)", "note": "A film that we count as having left this phase is 0.22 J/m² lower in r²SCAN+rVV10. Any faces with which it leaves its phase are passed over, so its faces needn't be those that it has at other thicknesses. The bare film that its change counts from is only metastable, 0.29 J/m² over one that has left the phase, in r²SCAN+rVV10.", "r²SCAN+rVV10": -2.617, "r²SCAN": -2.512, "PBEsol": -2.344, "LDA": -2.663, "one-shot HSE06": -2.347}, {"member": "polar orthorhombic (Pca2₁), (111)", "note": "Its faces have over 11 μC/cm² of uncancelled charge.", "r²SCAN+rVV10": -2.268, "r²SCAN": -2.162, "PBEsol": -2.072, "LDA": -2.454, "one-shot HSE06": -2.023}, {"member": "tetragonal (P4₂/nmc), (101)", "note": "The bare film that its change counts from is only metastable, 0.03 J/m² over one that has left the phase, in r²SCAN+rVV10.", "r²SCAN+rVV10": -2.419, "r²SCAN": -2.344, "PBEsol": -2.22, "LDA": -2.539, "one-shot HSE06": -2.239}], "agreement": {"margin": 0.03, "all methods": {"on_each_member's_sign": {"agree": 5, "disagree": 0}, "on_each_pair's_order": {"agree": 9, "disagree": 0, "too_close_to_tell": 1}}, "r²SCAN against r²SCAN+rVV10": {"on_each_member's_sign": {"agree": 5, "disagree": 0}, "on_each_pair's_order": {"agree": 10, "disagree": 0}, "mean_difference": 0.109, "mean_absolute_difference_as_percent_of_the_mean_size": 4.6, "mean_absolute_difference_in_changes_between_members_as_percent_of_their_mean_size": 15.8}, "PBEsol against r²SCAN+rVV10": {"on_each_member's_sign": {"agree": 5, "disagree": 0}, "on_each_pair's_order": {"agree": 10, "disagree": 0}, "mean_difference": 0.245, "mean_absolute_difference_as_percent_of_the_mean_size": 10.4, "mean_absolute_difference_in_changes_between_members_as_percent_of_their_mean_size": 32.5}, "LDA against r²SCAN+rVV10": {"on_each_member's_sign": {"agree": 5, "disagree": 0}, "on_each_pair's_order": {"agree": 9, "disagree": 0, "too_close_to_tell": 1}, "mean_difference": -0.0998, "mean_absolute_difference_as_percent_of_the_mean_size": 4.2, "mean_absolute_difference_in_changes_between_members_as_percent_of_their_mean_size": 39.7}, "one-shot HSE06 against r²SCAN+rVV10": {"on_each_member's_sign": {"agree": 5, "disagree": 0}, "on_each_pair's_order": {"agree": 10, "disagree": 0}, "mean_difference": 0.274, "mean_absolute_difference_as_percent_of_the_mean_size": 11.6, "mean_absolute_difference_in_changes_between_members_as_percent_of_their_mean_size": 45.3}}}, {"quantity": "the mean surface stress, in N/m", "methods_and_checks": ["Single points, in VASP unless another code is named, on r²SCAN+rVV10 structures that the learned potential PET-MAD searched, at 0 K with static nuclei. One-shot HSE06 is HSE06's energy and levels on r²SCAN+rVV10's orbitals, without self-consistency. It hasn't been checked against measurements. A search with twice the effort, from another seed, found a lower form, by over 0.02 J/m², in 3 of 34 films with an ending or moved ions that keep their phase. The largest gain was 0.09 J/m², or 8% of their mean surface energy. The records give the forms so found, but a film with no such start may have missed as much."], "members": [{"member": "monoclinic (P2₁/c), (-111)", "r²SCAN+rVV10": 3.09}, {"member": "monoclinic (P2₁/c), (111)", "r²SCAN+rVV10": 2.72}, {"member": "non-polar orthorhombic (Pbcn), (111)", "note": "A film that we count as having left this phase is 0.22 J/m² lower in r²SCAN+rVV10. Any faces with which it leaves its phase are passed over, so its faces needn't be those that it has at other thicknesses. The bare film that its change counts from is only metastable, 0.29 J/m² over one that has left the phase, in r²SCAN+rVV10.", "r²SCAN+rVV10": 1.42}, {"member": "polar orthorhombic (Pca2₁), (111)", "note": "Its faces have over 11 μC/cm² of uncancelled charge."}, {"member": "tetragonal (P4₂/nmc), (101)", "note": "The bare film that its change counts from is only metastable, 0.03 J/m² over one that has left the phase, in r²SCAN+rVV10.", "r²SCAN+rVV10": 2.67}]}]}